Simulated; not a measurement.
{"formula": "Eu2MnSbO7", "space_group": "Imma", "property": "band gap", "method": {"name": "HSE06, without phonons or spin–orbit coupling", "program": "dft", "known_error": "In our tests on 44 magnetic insulators of 3d metals, HSE06 missed the measured gap, mostly an edge of absorption, by 0.7 eV on average, and was usually too wide."}, "notes": ["HSE06 can hold up moments and open a false gap in a compound that is really a metal, as many with one d electron or a mixed valence are.", "HSE06 with spin–orbit coupling isn't set up here for magnets.", "Spin–orbit coupling, which is left out, splits a partly filled f shell, and may change this gap markedly.", "Coordinates of k are in the reciprocal axes of the conventional cell.", "The remaining notes are on the crystal's structure and ground state.", "r²SCAN can make the volume of a compound of divalent Eu 5% too small. It also binds trivalent Eu too weakly, by about 0.6 eV for each Eu atom beyond its usual error, in our test against measurement.", "r²SCAN+U can choose the wrong magnetic order, or give one to a crystal that really has none."], "caution": "The crystal's structure or ground state is in some doubt; see the notes after the results.", "values": {"band_gap_eV": 0.79, "gap_type": "direct", "valence_top_at": "Γ", "conduction_bottom_at": "Γ", "least_direct_gap_eV": 0.79, "band_gap_with_spin_orbit_eV": null, "sizes_of_the_largest_moments_within_atomic_spheres_μB": {"Eu": 5.89, "Mn": 3.39}}, "structure": {"cell": {"a": 7.212, "b": 7.396, "c": 10.349}, "sites": [["Eu", "4a", 0, 0, 0], ["Eu", "4c", 0.25, 0.25, 0.25], ["Mn", "4d", 0.25, 0.25, 0.75], ["Sb", "4b", 0, 0, 0.5], ["O", "4e", 0, 0.25, 0.1235], ["O", "4e", 0, 0.25, 0.4233], ["O", "4e", 0, 0.25, 0.8233], ["O", "16j", 0.2023, 0.0451, 0.6247]], "relaxed_in": "r²SCAN+U (U = 1.7 eV on Mn)", "starting_structure": "a calculated one from the Materials Project"}, "ground_state": {"method": "r²SCAN+U", "program": "dft", "energy_above_hull_meV_per_atom": 0, "band_gap_eV": 0.0, "band_gap_with_spin_orbit_eV": 0.0, "magnetic_order": "ferromagnetic"}, "notes_on_the_results": {"notes": ["Both edges belong to the majority spin.", "The conduction bands are as low at the zone-boundary point k = (0.5, 0, 0.5), to within 0.01 eV.", "The structure was relaxed as a metal's, since r²SCAN+U leaves it no gap.", "The remaining notes are on the crystal's structure and ground state.", "Its Eu has a moment of about 6 μB, which marks it as trivalent, or nearly so. The real trivalent ion has no moment in its ground state, since its orbital moment, which is left out here, cancels its spin. r²SCAN+U also puts its one empty majority-spin 4f level at or just above the Fermi level, which closes any real gap or makes it far too narrow.", "r²SCAN puts europium's filled 4f states too high, which often closes a gap, and then makes its magnetic order unreliable. In that functional the crystal's electrons nearly fill whole bands, so the real one may well be a semiconductor."]}, "run_times": {"this_property": ["HSE06 single point with band energies, 2 runs (22 atoms, 4×4×4 k-mesh, spin-polarised): 3.1 min (bands at 10 k-points) and 4.0 min (bands at 4 k-points) on 16 vCPUs (Intel Xeon).", "HSE06 single point with band energies (22 atoms, 4×4×4 k-mesh, bands at 10 k-points, spin-polarised): 2.8 min on 32 vCPUs (Intel Xeon).", "PBEsol+U single point, 2 runs (22 atoms, 2×2×2 k-mesh, spin-polarised): 11 to 17 s each on 4 vCPUs (Intel Xeon).", "PBEsol+U search for the lowest filling of the orbitals (22 atoms, 2×2×2 k-mesh, spin-polarised, light settings): 8.3 min on 4 vCPUs (Intel Xeon).", "Together these used 4.0 vCPU-hours."]}}